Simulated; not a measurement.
{"formula": "TlBr", "space_group": "Fm-3m", "property": "band gap under pressure", "method": {"name": "r²SCAN+rVV10, from cells of slightly less and more volume with the shape and atoms relaxed, at 0 K", "program": "dft", "known_error": "In our tests of r²SCAN on nine mostly stiff crystals without moments, the gap's dE/d ln V was on average 1.0 eV from the measured one and its dE/dP 7 meV per GPa, though a soft crystal's error per GPa can be many times that."}, "notes": ["The slopes leave out spin–orbit coupling, which can change them.", "The remaining notes are on the crystal's structure and ground state.", "A real form can lie above another if it is made at high pressure or temperature. DFT can also misrank two forms, as r²SCAN puts rutile above anatase, and hcp Co above bcc.", "Without spin–orbit coupling, the gap in r²SCAN+rVV10 of a halide of Tl or Pb is typically about 10% too narrow.", "With spin–orbit coupling a gap in r²SCAN+rVV10 is usually too narrow, so it needn't be nearer the real one than the gap without."], "values": {"gap_slope_with_pressure_meV_per_GPa": -178, "gap_slope_with_log_volume_eV": 3.92, "least_direct_gap_slope_with_log_volume_eV": 3.92, "hydrostatic_bulk_modulus_GPa": 22.0}, "measured": ["Measured on TlBr (CsCl type, Pm-3m): bulk modulus 22.43 GPa (single crystal, 300 K, adiabatic, ultrasonic pulse).", "Measured on TlBr (CsCl structure, Pm-3m): bulk modulus 21.3 GPa (300 K, isothermal, corrected from adiabatic value).", "Measured on TlBr (Pm-3m): bulk modulus 22.5 GPa (single crystal, 293 K, from single-crystal elastic constants)."], "structure": {"cell": {"a": 6.602}, "sites": [["Tl", "4a", 0, 0, 0], ["Br", "4b", 0.5, 0.5, 0.5]], "relaxed_in": "r²SCAN+rVV10", "starting_structure": "a calculated one from the Materials Project"}, "ground_state": {"method": "r²SCAN+rVV10", "program": "dft", "energy_above_hull_meV_per_atom": 34, "band_gap_eV": 2.29, "band_gap_with_spin_orbit_eV": 2.05, "magnetic_order": "none"}, "notes_on_the_results": {"notes": ["With 2% less and more volume (steps of 0.02 in ln V), and the shape and atoms relaxed, the pressure changes by +0.46 and −0.42 GPa, which is a bulk modulus of 22.0 GPa.", "The r²SCAN+rVV10 gap changes by −80 meV when squeezed and by +77 meV when stretched, so dE/d ln V is 3.92 eV and dE/dP is −178.0 meV per GPa.", "The gap stays direct, so the least direct gap has nearly the same slope.", "The remaining notes are on the crystal's structure and ground state.", "The crystal lies 34 meV per atom above another structure of this formula, a measured one (COD 9008825) in space group Pm-3m."]}, "run_times": {"this_property": ["r²SCAN+rVV10 relaxation in a fixed cell, 3 runs (2 atoms, 8×8×8 k-mesh, 1 step): 6 s each on 4 vCPUs (Intel Xeon), summing to 18 s.", "r²SCAN+rVV10 single point with band energies, 3 runs (2 atoms, 5×5×5 k-mesh): from 6 s (bands at 32 k-points) to 7 s (bands at 20 k-points) on 4 vCPUs (Intel Xeon), summing to 20 s.", "Together these used 2.5 vCPU-minutes."]}}